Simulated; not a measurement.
{"formula": "Tl2ICl", "space_group": "R3m", "property": "refractive index and optical absorption", "method": {"name": "r²SCAN+rVV10 by independent particles, moved to HSE06's gap, without excitons, local fields, phonons or spin–orbit coupling", "program": "dft", "known_error": "In our tests on 54 crystals with direct gaps over 1.2 eV, it missed the refractive index measured below the gap by 3% on average, while Abbe numbers were about a quarter too high, and absorption near the edge was often only half the measured."}, "notes": ["If p, d or f levels of Tl and I form a band edge, spin–orbit coupling mixes them, which can shrink the spread between polarisations.", "The onsets share the error of HSE06's gap. In our tests on ten halides of Tl or Pb, HSE06 without spin–orbit coupling missed the measured gap by 0.3 eV on average, either way.", "In our tests on five halides of Tl or Pb, HSE06's gap with the coupling was 0.4 to 1.0 eV narrower than the measured one.", "The remaining notes are on the crystal's structure and ground state.", "Without spin–orbit coupling, the gap in r²SCAN+rVV10 of a halide of Tl or Pb is typically about 10% too narrow.", "With spin–orbit coupling a gap in r²SCAN+rVV10 is usually too narrow, so it needn't be nearer the real one than the gap without."], "caution": "Some of these results are doubtful; see the notes after them.", "values": {"refractive_index_at_long_wavelengths": 2.27, "electronic_permittivity": 5.14, "refractive_index_at_589_nm": 2.42, "refractive_index_at_589_nm_by_polarisation": {"across c": 2.37, "along c": 2.52}, "birefringence_at_long_wavelengths": 0.115, "birefringence_at_589_nm": 0.151, "abbe_number": 11, "onset_of_direct_absorption_at_1_per_μm_eV": 3.15, "onset_above_band_gap_eV": 0.43, "onset_of_direct_absorption_at_10_per_μm_eV": 3.54, "direct_absorption_at_589_nm_per_μm": 0, "efficiency_of_an_ideal_solar_cell_0.5_μm_thick_by_direct_absorption_percent": 3.9}, "structure": {"cell": {"a": 4.551, "c": 24.501}, "sites": [["Tl", "3a", 0, 0, 0], ["Tl", "3a", 0, 0, 0.1849], ["I", "3a", 0, 0, 0.4253], ["Cl", "3a", 0, 0, 0.5934]], "relaxed_in": "r²SCAN+rVV10", "starting_structure": "a calculated one from the Alexandria database"}, "ground_state": {"method": "r²SCAN+rVV10", "program": "dft", "energy_above_hull_meV_per_atom": 46, "magnetic_order": "none"}, "notes_on_the_results": {"notes": ["Every transition is moved up by 0.33 eV, which makes the least direct gap 2.88 eV, as in HSE06. The band gap in HSE06 is 2.71 eV, and without phonons nothing is absorbed between the two.", "The transition across r²SCAN+rVV10's least direct gap, at Γ, is allowed: its Kane energy 2|p|²/m is 2.58 eV, as a mean over polarisations (0.00 across c and 7.7 along c).", "Some polarisation reaches 1 per μm at 2.91 eV, and at 3.21 eV all of them do, a spread of 0.30 eV. By axis, it is first reached at 3.21 eV across c and 2.91 eV along c.", "Up to 10 eV, the mean ε₂, smoothed by 0.1 eV, has peaks of 9.1 at 4.7 eV, 9.9 at 5.7 eV and 4.0 at 8.5 eV.", "Sunlight (AM1.5G) offers 3.9 mA/cm² above the band gap of 2.71 eV, of which a film 500 nm thick on a mirror, with no reflection at its front, absorbs 1.8 by direct transitions. With only the radiative loss of a perfect absorber with that gap, a film's efficiency would be 3.9%.", "Spin–orbit coupling, which is left out, narrows the least direct gap by 0.33 eV, and may move the onsets by as much. The Abbe number would be lower, with the edge so near to blue light. A solar cell's efficiency could be far from this one.", "The remaining notes are on the crystal's structure and ground state.", "Another structure of this formula, one from Alexandria in space group R-3m, lies 14 meV per atom below the crystal."]}, "run_times": {"this_property": ["HSE06 single point with band energies (4 atoms, 64 k-points, bands at 3 k-points): 16 s on 16 vCPUs (Intel Xeon).", "r²SCAN+rVV10 single point with independent-particle optics (4 atoms, 108 k-points, 51 bands, k·p interpolation between the k-points): 25 s on 4 vCPUs (Intel Xeon).", "r²SCAN+rVV10 single point with independent-particle optics (4 atoms, 108 k-points, 1 k-point for the optics, 11 empty bands): 19 s on 4 vCPUs (Intel Xeon).", "Together these used 7.2 vCPU-minutes."]}}